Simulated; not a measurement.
{"formula": "Y5Al", "space_group": "P4/mmm", "property": "surface energy and work function", "of": {"face": "(1 0 1)", "terminations": ["Y, with Y at 0.18 Å and Y at 1.14 Å beneath it as cut", "YAl, with Y at 1.12 Å beneath it as cut"]}, "method": {"name": "r²SCAN on a slab", "program": "dft", "known_error": "In our r²SCAN tests on four faces of Fe and Ni, work functions were 0.25 to 1.0 eV too low, and Fe's mean surface energy matched measurement; other magnets' are untested."}, "notes": ["The slab was started in the crystal's magnetic order, and no other was tried at the face.", "The surface stress is rough: in our test on one face of a metal, it went from 0.8 to 1.9 N/m with the mesh and the thickness.", "The moments are sizes, for each element's outermost atoms, however deep those lie. Each is within a sphere whose radius is about 0.4 of its atom's shortest bond, so a change in that bond at the face changes the value by that alone.", "The cut breaks 25.4 Y–Y (3.54 to 3.69 Å) and 7.8 Y–Al (3.17 Å) bonds per nm², for the two new faces together.", "The slab's two sides differ, so its energy and stress are their means, and any pair of numbers is in the order of the terminations.", "The slab is bare and stoichiometric. A learned potential (PET-OMat) chose its cut and starting positions, from which r²SCAN relaxed it, with its middle held. A reconstruction may have been missed, and no other thickness was tried.", "The remaining notes are on the crystal's structure and ground state.", "r²SCAN can give a metal moments that are too large, or that the real one lacks, and can choose the wrong order."], "caution": "Some of these results are doubtful; see the notes after them.", "structure": {"cell": {"a": 3.691, "c": 13.343}, "sites": [["Y", "1a", 0, 0, 0], ["Y", "2g", 0, 0, 0.3657], ["Y", "2h", 0.5, 0.5, 0.1863], ["Al", "1d", 0.5, 0.5, 0.5]], "relaxed_in": "r²SCAN", "starting_structure": "a calculated one from the Alexandria database", "slab": {"atoms": 48, "thickness_A": 14.2, "surface_cell": {"a": 3.69, "b": 27.69, "gamma": 90.0}}}, "values": {"mean_surface_energy_J_per_m2": 1.1, "work_function_eV": [3.15, 3.41], "mean_tensile_surface_stress_averaged_over_directions_N_per_m": 0.9, "outer_atoms_move_out_from_slab_middle_A": [{"Y": -0.21}, {"Y": -0.17, "Al": -0.53}], "moment_within_spheres_of_topmost_atoms_μB": [{"Y": 0.57}, {"Y": 0.31}], "their_moment_within_spheres_in_the_crystal_μB": [{"Y": 0.13}, {"Y": 0.62}]}, "ground_state": {"method": "r²SCAN", "program": "dft", "energy_above_hull_meV_per_atom": 49, "magnetic_order": "antiferromagnetic"}, "notes_on_the_results": {"notes": ["The final run, on a finer mesh than the relaxation's, leaves forces of up to 0.11 eV/Å, so the moves are rough.", "Another cut of this face gives 1.14 J/m², as the mean of its two sides.", "Another cut of this face gives 1.17 J/m²."]}, "run_times": {"this_property": ["The learned potential PET-OMat, first guess at the structure, which DFT may not use (12 atoms): 10 s on 4 vCPUs (AMD EPYC).", "The learned potential PET-OMat, screening and relaxations of candidate slabs, 4 runs: from 34 s (at most 144 atoms, 1 face) to 4.3 min (at most 96 atoms, 13 faces) on 16 vCPUs, summing to 7.3 min.", "r²SCAN relaxation in a fixed cell, 9 runs (spin-polarised, cell with vacuum): from 47 s (12 atoms, 100 k-points, 4 steps) to 18 min (36 atoms, 20 k-points, 5 steps) on 16 vCPUs, summing to 64 min.", "r²SCAN single point, 10 runs (spin-polarised): from 27 s (12 atoms, 675 k-points) to 9.1 min (48 atoms, 30 k-points, cell with vacuum) on 16 vCPUs, summing to 46 min.", "Together these used 31 vCPU-hours.", "These runs were for 7 cuts of its faces together."]}}